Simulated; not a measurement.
{"formula": "Ca4PtN", "space_group": "C2/c", "property": "optical response and colour of a metal", "method": {"name": "r²SCAN", "program": "dft", "known_error": "In our tests on 21 metals, its reflectance near 633 nm missed the measured one by 4 percentage points in the median, but by 19 to 28 in copper, TiN and AuAl₂, and in an earlier test by 38 in VN."}, "notes": ["The spectrum is that of independent particles, without local fields or spin–orbit coupling. The free electrons' damping isn't calculated, but taken as 0.1 eV. The transitions between bands are smeared by 0.1 eV, and their lifetimes, which would smooth peaks and dips, are left out.", "A reflectance is a flat surface's at normal incidence, and the colour is that of its mirror reflection in daylight. They and ε are means over polarisations. The film is free-standing and has that mean ε, and the sunlight is AM1.5G. The sphere is far smaller than the wavelength, and a value for a range is a mean over photon energy. The dip is the lowest clear local minimum from 390 to 750 nm, and its place is only rough.", "The lowest plasmon is taken as the first energy at which ε₁ rises through zero with an ε₂ under 2, or under 5 if that zero is sharp. The strongest peak of energy loss can lie far higher. Over 8 eV ε₁ often grazes zero, so the plasmon can be many eV wide, and another zero could have counted. Its energy hasn't been tested against measurement."], "structure": {"cell": {"a": 8.405, "b": 13.984, "c": 6.284, "beta": 126.75}, "sites": [["Ca", "8f", 0.1376, 0.1974, 0.1446], ["Ca", "8f", 0.2381, 0.0341, 0.7128], ["Pt", "4e", 0, 0.6329, 0.25], ["N", "4e", 0, 0.0714, 0.25]], "relaxed_in": "r²SCAN", "starting_structure": "a calculated one from the Alexandria database"}, "values": {"unscreened_plasma_energy_of_free_electrons_eV": 2.34, "least_unscreened_plasma_energy_over_polarisations_eV": 1.37, "polarisation_of_plasmon_and_onset": "in the direction in which the crystal conducts best", "lowest_plasmon_eV": 10.27, "interband_onset_eV": null, "reflectance_percent": {"450 nm": 25, "550 nm": 28, "633 nm": 37, "650 nm": 41}, "permittivity_at_633_nm": {"ε1": -1.3, "ε2": 5.4}, "dip_in_reflectance": {"wavelength_nm": 450, "reflectance_percent": 25}, "interband_ε2": {"0.5 eV": 30, "0.75 eV": 27, "1 eV": 25, "1.25 eV": 13, "1.5 eV": 9.6, "2 eV": 5.1, "3 eV": 5.3, "5 eV": 4.5}, "plasmonic_quality_−ε1/ε2_at_633_nm": 0.23, "colour_CIELAB": {"L*": 61, "a*": 7, "b*": 6, "C*": 9}, "sunlight_absorbed_by_an_opaque_piece_percent": 56, "daylight_through_a_10_nm_film_percent": 61, "width_of_hyperbolic_range_eV": 0.0, "absorption_of_a_small_sphere_in_water_um2_per_um3": {"400 to 700 nm": 28, "700 to 1350 nm": 13}, "mean_interband_ε2_from_800_to_2500_nm": 20}, "ground_state": {"method": "r²SCAN", "program": "dft", "energy_above_hull_meV_per_atom": 93, "magnetic_order": "none"}, "notes_on_the_results": {"notes": ["The free electrons' plasma energy is 2.34 eV (3.1 along c, 2.2 perpendicular to the bc plane and 1.4 along b). The plasmon is given for light polarised in the direction in which the crystal conducts best. That polarisation's ε₁ first rises through zero at 1.98 eV, but with an ε₂ of 3.4 that is too damped to count as a plasmon. With such a loss a zero counts only if its width is under a fifth of its energy, and this one's width is 0.55 eV. The lowest zero that is sharp, or has little loss, is the plasmon at 10.27 eV.", "For light polarised in the direction in which the crystal conducts best, the ε₂ of the transitions between bands is already over 1 at 0.3 eV, the lowest energy that is looked at, so no onset is given. A clear window, in which it stays under 1 just above the plasmon, is looked for only where the plasmon lies under 5 eV.", "At 633 nm, by axis, ε is −2.5 + 7.0i along b, −2.2 + 5.0i at 54° from c and 0.87 + 4.2i at 17° from a. Depending on the polarisation, the reflectance runs from 25 to 46%, a contrast of 20 points by the unrounded values.", "Between 0.5 and 5 eV, a small sphere of it in water absorbs with its most prominent peak at 1.96 eV, where its cross-section for each volume is 31 μm² per μm³ and ε is −1.8 + 5.1i for the polarisation that absorbs most. By 5 eV that cross-section has risen further, to 69. The sphere's plasmon needs ε₁ near −3.5 and a small ε₂.", "From 4.79 eV to 8 eV, the highest that is looked at, ε₁ is negative for one polarisation and positive for another, and that is the widest of several such stretches. But to count as hyperbolic it has to be larger in size than ε₂ in both, and no such range is 0.05 eV wide. Within that stretch it comes nearest at 7.99 eV, where ε is −0.73 + 2.8i at 24° from a and 0.82 + 3.0i at 60° from c."]}, "run_times": {"this_property": ["r²SCAN single point with independent-particle optics (12 atoms, 200 k-points, 100-point k-mesh for the optics, 197 bands, k·p interpolation between the k-points): 53 s on 16 vCPUs (AMD EPYC)."]}}